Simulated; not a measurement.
{"material": "amorphous C₄₆N₃₀Si₁₆B₈ at 2.898 g/cm³", "nominal_atomic_percent": {"B": 8.0, "C": 46.0, "N": 30.0, "Si": 16.0}, "how_its_cells_were_made": "Learned potentials (NEPs) cooled 6 melts of about 100 atoms (starting temperature 4300 to 4600 K) at 9.3 to 41 K/ps, at the stated density. Of several coolings of each, the amorphous one of lowest energy was annealed by the learned potential PET-MAD. The amorphous ones were 3 from NEP89. VASP, in r²SCAN+rVV10 without spin, then relaxed each glass's atoms at 0 K. Springs hindered gas molecules from forming while it was hot. The density is an input. So fast a quench leaves far more dangling bonds than a real film has, and the composition may really crystallise or unmix.", "caution": "Some of these results are doubtful; see the notes after them.", "cell": "Number 3 of 3. One cell's values scatter about the glass's.", "atoms_in_the_cell": {"B": 8, "C": 46, "N": 30, "Si": 16}, "structure": {"method": "A learned potential's quench, last relaxed in r²SCAN+rVV10 by our DFT code.", "cubic_cell_side_angstrom": 9.526, "positions_angstrom": {"B": [[3.77, 8.19, 7.49], [6.83, 0.29, 6.75], [5.32, 4.01, 3.86], [5.43, 7.43, 2.49], [2.58, 0.33, 1.2], [9.48, 3.84, 0.86], [1.83, 2.65, 6.66], [1.34, 4.35, 8.48]], "C": [[8.47, 0.48, 6.88], [7.94, 2.72, 7.78], [1.95, 0.46, 7.77], [8.82, 6.0, 3.71], [7.82, 4.94, 8.98], [4.44, 0.98, 7.63], [7.04, 7.47, 2.8], [8.51, 7.2, 6.9], [7.47, 6.19, 6.47], [7.84, 4.11, 7.76], [7.34, 9.34, 0.35], [8.32, 4.11, 5.45], [9.0, 4.77, 4.35], [7.62, 6.75, 3.97], [8.42, 1.98, 6.67], [8.84, 6.49, 1.13], [7.63, 2.13, 9.0], [7.72, 7.65, 7.92], [0.65, 0.15, 4.93], [6.0, 0.04, 9.27], [8.26, 8.45, 9.01], [0.98, 9.13, 8.43], [8.75, 5.12, 0.41], [0.02, 7.86, 6.15], [0.46, 3.86, 3.94], [6.58, 5.71, 8.98], [6.64, 6.68, 7.78], [7.81, 4.77, 6.55], [6.38, 6.31, 0.81], [1.04, 7.99, 9.28], [8.69, 2.73, 5.52], [3.37, 0.15, 7.53], [0.19, 2.54, 4.51], [5.79, 0.38, 7.94], [7.43, 6.77, 1.53], [0.94, 1.4, 4.33], [8.37, 0.97, 9.43], [9.3, 7.61, 0.18], [9.31, 9.25, 5.91], [1.46, 5.51, 2.37], [1.11, 7.47, 5.34], [4.9, 9.51, 0.72], [6.91, 6.74, 5.16], [9.03, 0.09, 8.34], [0.22, 6.43, 2.52], [1.46, 4.26, 3.06]], "N": [[5.47, 3.01, 4.94], [4.26, 5.04, 3.78], [1.83, 5.67, 8.39], [6.79, 1.28, 2.93], [1.42, 1.59, 7.45], [1.32, 3.92, 7.08], [3.97, 3.59, 0.75], [2.44, 3.29, 2.78], [1.4, 8.53, 4.49], [1.64, 1.36, 1.14], [5.15, 6.35, 1.46], [5.07, 8.81, 1.87], [9.17, 9.44, 2.36], [2.84, 2.69, 5.58], [5.46, 4.89, 8.53], [8.79, 2.88, 1.76], [3.99, 0.99, 3.74], [4.41, 7.52, 6.32], [2.0, 6.42, 5.41], [3.92, 5.07, 6.42], [2.54, 5.84, 1.59], [1.18, 3.6, 0.16], [3.78, 7.25, 8.56], [3.82, 0.69, 0.58], [4.52, 2.44, 7.69], [2.39, 8.71, 2.08], [4.52, 7.64, 3.84], [6.61, 2.62, 0.26], [6.16, 0.16, 5.4], [5.93, 3.91, 2.58]], "Si": [[2.17, 5.34, 6.75], [4.82, 6.2, 7.6], [3.79, 8.99, 3.01], [5.62, 8.06, 5.22], [4.3, 4.91, 1.97], [5.66, 1.4, 4.26], [2.65, 2.05, 4.02], [4.29, 3.29, 6.18], [7.41, 9.25, 2.27], [2.45, 2.88, 1.06], [9.49, 1.32, 1.4], [0.86, 8.29, 2.76], [7.02, 2.75, 1.99], [2.43, 6.77, 0.03], [5.13, 3.32, 9.08], [3.76, 6.25, 4.9]]}}, "density": {"method": "It's an input.", "g_per_cm3": 2.9}, "pressure": {"method": "The static pressure at that density, in r²SCAN+rVV10 by our DFT code.", "known_error": "It was within 1.5 GPa of VASP's in 19 films. It depends on the quench, and isn't a prediction of a deposited film's stress.", "gpa": 2.5}, "thermal_conductivity": {"method": "Calculated by the harmonic theory of Allen and Feldman, in r²SCAN+rVV10 without spin, by our plane-wave PAW DFT code. That relaxed the cell's atoms again at its volume, to 0.003 eV/Å, and found its force constants by perturbation theory, at 500 eV and the k-point (¼, ¼, ¼). They were interpolated to 4×4×4 wavevectors. The long-ranged forces of the Born charges are left out in this cell, where the filled and empty levels at that k-point, which may be a defect's, lie within 0.5 eV, and the levels there are smeared by 0.05 eV. A mode's diffusivity sums its couplings to the others by the heat flux, and we gave that sum's delta function a Gaussian's standard deviation of 2.4 meV, which is four spacings of the lower half of the modes. The modes have Bose–Einstein statistics, and the structure is frozen at every temperature. Anharmonicity, the long free paths of sound waves, any electrons' heat and a film's interfaces are left out.", "known_error": "It failed its check, and can read far too low. For 17 films of silicon nitride, silicon and carbon at room temperature, it gave a median 0.7 of the measured value, and 0.4 to 1.0 for eight in ten. It told them apart no better than one constant does. Hydrogenated silicon came out at a third of the measured value, and a bulk diamond-like carbon at under a tenth. Three carbon films read 0.8 to 1.5 at room temperature, and 0.4 to 0.9 at 100 K.", "cautions": ["Some of these results are doubtful; see the notes after them."], "at_300_k_w_per_m_k": 1.57, "along_x_y_and_z_at_300_k_w_per_m_k": [1.45, 1.73, 1.55], "by_temperature_w_per_m_k": {"100 K": 0.472, "150 K": 0.827, "200 K": 1.13, "250 K": 1.38, "300 K": 1.57, "400 K": 1.85, "500 K": 2.02, "600 K": 2.13}, "notes_on_the_results": {"cautions": ["In this cell, halving or doubling the Gaussian changes the value at 100 K by 23%."]}}, "notes_on_the_results": {"caution": ["Some or all of this glass's cells have partly unmixed, into domains about as wide as a cell. So the values can depend on the cell's size, and needn't be a uniform glass's."], "remarks": ["3 of the 6 melts ended with crystallites or stacked layers, and are left out."]}, "run_times": ["r²SCAN+rVV10 relaxation, perturbation theory and Allen–Feldman sums in our DFT code (100 atoms): 423 s on 16 vCPUs (AMD EPYC)."]}